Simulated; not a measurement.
{"formula": "AgPuO4", "space_group": "C2/m", "property": "relaxed structure and formation energy", "method": {"name": "r²SCAN+U (U = 1 eV on Pu)", "program": "dft", "known_error": "On 18 oxides and halides of Np and Pu in our tests, each left out of the fit of its elements' energies, it missed measured formation enthalpies by 0.04 eV per atom on average, but, partly against estimated enthalpies, it put some halides 0.05 to 0.27 too low."}, "notes": ["A learned potential took the relaxation's first steps, and DFT finished it. No distortion of lower symmetry was looked for, except any that an order of spins or orbitals brings, so the crystal may be unstable against one.", "The values with spin–orbit coupling rest on a further run, with no atom moved and the spins started along c. All the others leave it out.", "The hull is built from a list of measured and predicted phases of these elements, in the same method. Most of those were relaxed by a learned potential and then loosely by DFT, which in a few left the potential's cell as it was.", "The energies of the metals with a U, and of O₂, F₂ and Cl₂, each have a shift that is fitted to measured formation enthalpies.", "The density takes Pu's mass number as 244.", "The states at the Fermi level are averaged over about 0.1 eV.", "A label such as O1 counts that element's sites, in the structure's order.", "The formation energy is relative to fcc Ag, Pu's fitted energy and O₂'s fitted energy.", "Our list of phases has no other structure of this formula, so none was compared.", "The moments on plutonium are the spins alone, without the orbital moment, which opposes the spin and is usually as large or larger. The real moments on plutonium, and their order, may be quite different, or they may vanish.", "Plutonium has no stable isotope, so this crystal is radioactive.", "The formation energy isn't corrected for spin–orbit coupling.", "r²SCAN+U can choose the wrong magnetic order, or give one to a crystal that really has none."], "caution": "Some of these results are doubtful; see the notes after them.", "structure": {"cell": {"a": 6.769, "b": 7.027, "c": 3.522, "beta": 91.5}, "sites": [["Ag", "2a", 0, 0, 0], ["Pu", "2d", 0, 0.5, 0.5], ["O", "4h", 0, 0.2385, 0.5], ["O", "4i", 0.3092, 0, 0.0044]], "relaxed_in": "r²SCAN+U (U = 1 eV on Pu)", "before_relaxation": {"source": "a calculated one from the Alexandria database", "space_group": "C2/m", "cell": {"a": 6.962, "b": 7.32, "c": 3.496, "beta": 91.92}, "sites": [["Ag", "2a", 0, 0, 0], ["Pu", "2d", 0, 0.5, 0.5], ["O", "4h", 0, 0.2468, 0.5], ["O", "4i", 0.3172, 0, 0.0171]]}}, "values": {"formation_energy_eV_per_atom": -1.744, "energy_above_hull_meV_per_atom": 138, "band_gap_eV": 0.0, "states_at_fermi_level_per_eV_per_atom": 0.16, "unenhanced_sommerfeld_coefficient_mJ_per_K2_per_mol_of_atoms": 0.37, "density_g_per_cm3": 8.25, "volume_Å3_per_atom": 13.96, "magnetic_order": "antiferromagnetic", "kind_of_order_is_decided_in_this_method": true, "net_moment_μB_per_formula_unit": 0.0, "band_gap_with_spin_orbit_eV": 0.0, "states_at_fermi_level_with_spin_orbit_per_eV_per_atom": 0.19, "dimensions_of_bonding": 3, "is_polar": false, "nearest_neighbours_Å": {"Pu–O": 1.84, "Ag–O": 2.09}, "neighbours": {"Ag": "6 O (2 at 2.09 and 4 at 2.43 Å, the nearest two 180° apart) [AgO₆ octahedron, uneven bonds]", "Pu": "6 O (2 at 1.84, 2 at 2.14 and 2 at 2.22 Å, the nearest two 180° apart) [PuO₆ octahedron, uneven bonds, angles 73 to 107°]", "O1": "1 Pu at 1.84 Å and 2 Ag at 2.43 Å", "O2": "1 Ag at 2.09 Å and 2 Pu at 2.14 and 2.22 Å"}, "shortest_distances_of_other_pairs_Å": {"Ag–Ag": 3.52, "Pu–Pu": 3.52, "Ag–Pu": 3.77}, "lowest_mixture_of_other_formulas": [{"formula": "PuO2", "space_group": "Fm-3m", "share_of_atoms": 0.5, "formation_energy_eV_per_atom": -3.613, "structure_is_from": "the Materials Project"}, {"formula": "AgO", "space_group": "P2_1/c", "share_of_atoms": 0.333, "formation_energy_eV_per_atom": -0.23, "structure_is_from": "the Materials Project"}, {"formula": "O2", "share_of_atoms": 0.167}], "energy_above_that_mixture_meV_per_atom": 138}, "notes_on_the_results": {"notes": ["Through its 6 O, Ag shares edges with 2 Ag, and corners with 8 Pu. Through its 6 O, Pu shares edges with 2 Pu, and corners with 8 Ag.", "The relaxed crystal is itself among the listed phases, one from Alexandria.", "Occupations of the f shells' natural orbitals, out of 1 for each spin, with U = 1 eV on Pu: Pu, majority 0.99, 0.80, 0.63, 0.40, 0.34, 0.20, 0.15 and minority 0.50, 0.26, 0.23, 0.18, 0.11, 0.09, 0.01. These 5f orbitals are found without spin–orbit coupling, which would mix them, so the real states are combinations of them.", "The electrons with a U may settle in several states, and this is the lowest that a search found in this cell. An order of f orbitals can distort a crystal far more here than it really does.", "It has no gap, as the valence and conduction bands overlap, by at least 0.25 eV.", "With spin–orbit coupling it has no gap, as the valence and conduction bands overlap by at least 0.22 eV. Without it there is none, as they overlap by at least 0.25 eV. The two overlaps come from different k-points, so a change in them needn't all be the coupling's.", "The crystal comes out as a metal with its U, which suits insulators: a U favours moments, and an order of charges or orbitals that would open a gap can be missed."]}, "run_times": {"relaxation_and_ground_state": ["The learned potential PET-OMat, first guess at the structure, which DFT may not use (6 atoms): 9 s on 4 vCPUs (AMD EPYC).", "r²SCAN+U single point, 17 runs: from 25 s to 89 s (both of those: 6 atoms, 120 k-points, spin-polarised) on 4 vCPUs (Intel Xeon), summing to 12 min.", "r²SCAN+U single point, 12 runs (spin-polarised): from 21 s (6 atoms, 120 k-points) to 1.9 min (12 atoms, 192 k-points, light settings) on 16 vCPUs (Intel Xeon), summing to 9.0 min.", "r²SCAN+U search for the lowest filling of the orbitals, 2 runs (spin-polarised, light settings): 18 s (6 atoms, 36 k-points) and 47 s (24 atoms, 8 k-points) on 4 vCPUs (Intel Xeon).", "r²SCAN+U relaxation, 5 runs (spin-polarised): from 3.8 min (6 atoms, 512 k-points, 17 steps) to 24 min (24 atoms, 126 k-points, 7 steps) on 16 vCPUs (Intel Xeon), summing to 50 min.", "r²SCAN+U single point with band energies, 3 runs (12 atoms, 500 k-points, spin-polarised): from 61 s (bands at 39 k-points) to 1.8 min (bands at 381 k-points) on 16 vCPUs (Intel Xeon), summing to 4.4 min.", "r²SCAN+U single point with density of states (12 atoms, 108 k-points, 864-point k-mesh for the density of states, spin-polarised): 47 s on 16 vCPUs (Intel Xeon).", "r²SCAN+U+SOC single point with density of states (12 atoms, 108 k-points, 864-point k-mesh for the density of states): 5.9 min on 16 vCPUs (Intel Xeon).", "r²SCAN+U+SOC single point with band energies (12 atoms, 108 k-points, bands at 15 k-points): 79 s on 16 vCPUs (AMD EPYC).", "Together these used 20 vCPU-hours."]}}